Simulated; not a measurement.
{"film": "amorphous InGaZnO₄", "defect": "an oxygen vacancy", "method": "Plane-wave PAW DFT in VASP 6.6.1, with the potentials In_d, Ga_d_GW, Zn, O and H, at 450 eV, in a periodic amorphous cell of about 72 metal atoms, made self-consistent at the one k-point (¼, ¼, ¼). Each run begins with a rough one in PBEsol, which in a charged cell gives a BRMIX warning, as it starts from neutral atoms. Every run is a single point at a structure that r²SCAN relaxed in our DFT code, in a cell that a learned potential had quenched. A defect's structure is a minimum from a search about one site. It needn't be the lowest there, nor its charge the stable one. The cell has one defect for about 100 O, and a uniform background cancels any charge. Its O are matched to the perfect film's by the least movement, which also names any vacant site, and a distance from the defect is from the nearest of that site and its H. The O K edge is the absorption of X-rays by one O's 1s electron, in the dipole approximation, as the mean of three polarisations. The cell is made self-consistent, without spin, with a whole 1s electron or half of one taken from that O and from the cell, in the meta-GGA r²SCAN or LAK. With that density held, the empty levels are found at four special k-points. A line's energy is its level, plus the cost in total energy of the whole hole in the same functional, plus one constant for each method, which puts crystalline ZnO's highest peak at 537.6 eV, the median of seven published spectra, which span 1.1 eV. Lines are Gaussians, 1 eV wide at half height, and there are no vibrations or excitations of a second electron. Everything is for 528 to 548 eV. The edge is where the cross-section first reaches 0.25 Mb, the mean energy is weighted by it, and a peak is a maximum that stands out by 3% of the highest. An initial-state shift is the depth of r²SCAN's 1s level with no hole, less the mean in the perfect cell. For that, the levels of the half of the atoms that lie furthest from the defect are aligned with the perfect cell's. The O is the hydroxyl's, or at a vacancy the one within 4 Å whose level the vacancy changes most, up or down. It's compared with the O at the same site of the perfect film. A film's spectrum would be the mean over all its O. In, Ga and Zn count as bonded to O within 2.65, 2.35 and 2.5 Å, and to H within 2.45, 2.2 and 2.25, and H to O within 1.3.", "film's_making": "The film is modelled by 8 cubic, periodic and stoichiometric cells of 168 atoms, with no surface and no hydrogen of their own. A learned potential cooled each from a melt, at 10 K/ps from 1,900 to 700 K, at no pressure. r²SCAN relaxed the cells to zero pressure, though a cube keeps a shear stress of about 1 GPa, and aged them: it put a vacancy (neutral, and +2) or a proton at each O, or a hydride beside each metal atom, relaxed, undid that and relaxed again, and kept any form that was over 0.04 eV lower with no O–O or metal–metal bond. A wider search can still find lower ones. A sputtered or ALD film isn't made so, and its structure may differ.", "known_errors": "At three sites in r²SCAN with a whole hole, a 3×3×3 mesh in place of the four k-points changed the cross-section by 1% on average, and moved the edge and peaks by at most 0.1 eV, though a faint peak can come or go. No larger cell was tried, and no second code has repeated a spectrum.", "lab_check": "Six measured peaks of crystalline β-Ga₂O₃, In₂O₃ and Mg(OH)₂ were compared with our nearest ones. On the scale that we had fixed beforehand, from the highest peaks of ZnO and MgO, r²SCAN's with a whole hole were 1.0 eV off on average, or 30% of the peaks' spacing, which misses our bar of 15%. That matched different peaks of MgO, so after seeing the spectra we set the scale here on ZnO alone. On it the miss is 0.5 eV (15%) with a whole hole in either functional, which is no fresh test. Half a hole does as well on the oxides, but gives no separate first peak in the hydroxide. The heights weren't checked, and we found no measured spectrum of a film like these or of a defect.", "series": "O K edges: oxygen vacancies in amorphous InGaZnO₄", "cell": {"name": "cell 2, site 89", "atoms_with_no_defect": "In24 Ga24 Zn24 O96", "side_Å": 12.93, "film's_density_g/cm³": 5.84}, "charge": "0", "metals_about_the_vacant_site_in_the_perfect_film": "Ga2Zn", "atoms_within_4_Å_of_the_defect_or_described_below,_by_their_numbers_in_this_cell,_xyz_in_Å": "the vacant site: 0.00 0.00 0.00; Ga 26: -0.96 0.13 -0.50; O 101: 0.58 0.40 -1.46; O 122: -0.91 -1.62 0.26; Zn 62: 1.95 -0.58 -0.55; O 127: -1.81 1.49 0.37; O 86: -1.64 -0.58 -2.14; Ga 37: -0.67 2.10 1.80; O 109: -0.75 0.50 2.71; O 146: 0.74 2.67 0.79; O 117: 1.58 -1.73 1.80; Ga 35: 0.45 -2.84 0.82; O 84: 1.73 -2.44 -0.75; Ga 31: 0.05 -0.34 -3.15; O 145: 3.12 0.71 0.09; Ga 40: -2.24 -2.27 -1.03; In 23: 0.99 -0.42 3.29; Zn 64: 2.61 2.30 1.54; O 102: -3.70 -0.90 -0.58; O 150: 0.74 3.24 -2.12", "about_this_form": ["In r²SCAN this form's highest filled level lies 0.3 to 0.7 eV under the conduction edge. "], "O": "atom 146", "is": "the most changed O within 4 Å", "neighbours_(and_how_many_O_each_metal_has)": "Ga at 1.82 Å (4 O), Ga at 1.84 Å (4 O), Zn at 2.05 Å (6 O)", "from_the_defect_Å": 2.88, "in_the_perfect_film": "Ga at 1.91 Å (4 O), Ga at 1.92 Å (4 O), Ga at 1.97 Å (5 O), Zn at 2.06 Å (6 O)", "moved_from_there_Å": 0.21, "initial-state_shift_in_r²SCAN_eV": -0.27, "of_which_the_change_from_the_perfect_film_eV": -0.62, "absorption_in_the_perfect_film": {"cross-section_in_Mb_at_every_0.5_eV_from_528_eV": {"r²SCAN, whole hole": "0.00 0.00 0.00 0.00 0.00 0.00 0.00 0.01 0.04 0.13 0.27 0.49 0.81 1.07 1.12 1.04 0.96 0.84 0.73 0.65 0.58 0.65 0.79 0.82 0.84 0.82 0.79 0.78 0.78 0.73 0.60 0.48 0.39 0.37 0.37 0.34 0.32 0.32 0.32 0.34 0.34", "r²SCAN, half a hole": "0.00 0.00 0.00 0.00 0.00 0.00 0.01 0.03 0.07 0.13 0.23 0.41 0.67 0.85 0.94 1.06 1.12 1.04 0.91 0.73 0.66 0.73 0.78 0.86 0.92 0.93 0.96 1.02 1.07 1.03 0.85 0.65 0.55 0.53 0.49 0.44 0.42 0.40 0.40 0.40 0.38", "LAK, whole hole": "0.00 0.00 0.00 0.00 0.00 0.00 0.00 0.01 0.06 0.16 0.30 0.51 0.79 1.01 1.08 1.02 0.91 0.78 0.69 0.63 0.55 0.61 0.75 0.80 0.83 0.80 0.75 0.73 0.74 0.71 0.59 0.48 0.40 0.37 0.37 0.33 0.31 0.32 0.32 0.33 0.33"}, "peaks_in_eV_(and_Mb)": {"r²SCAN, whole hole": "534.8 (1.13), 540.0 (0.84)", "r²SCAN, half a hole": "535.9 (1.12), 542.1 (1.08)", "LAK, whole hole": "534.9 (1.08), 540.0 (0.83)"}, "edge_eV": {"r²SCAN, whole hole": 532.95, "r²SCAN, half a hole": 533.08, "LAK, whole hole": 532.84}, "mean_energy_eV": {"r²SCAN, whole hole": 539.24, "r²SCAN, half a hole": 539.73, "LAK, whole hole": 539.23}}, "absorption_with_the_defect": {"cross-section_in_Mb_at_every_0.5_eV_from_528_eV": {"r²SCAN, whole hole": "0.00 0.00 0.00 0.00 0.00 0.00 0.02 0.08 0.18 0.32 0.55 0.76 0.77 0.69 0.72 0.88 0.88 0.84 0.90 0.85 0.75 0.70 0.70 0.72 0.75 0.78 0.75 0.70 0.64 0.52 0.39 0.31 0.31 0.31 0.29 0.29 0.28 0.26 0.25 0.25 0.27", "r²SCAN, half a hole": "0.00 0.00 0.00 0.00 0.00 0.02 0.05 0.10 0.17 0.29 0.47 0.64 0.64 0.59 0.68 0.81 0.87 1.01 1.05 0.94 0.84 0.81 0.84 0.87 0.93 0.97 0.95 0.97 0.93 0.73 0.52 0.46 0.44 0.40 0.37 0.35 0.32 0.29 0.28 0.29 0.33", "LAK, whole hole": "0.00 0.00 0.00 0.00 0.00 0.00 0.03 0.10 0.20 0.35 0.58 0.75 0.74 0.67 0.72 0.87 0.85 0.82 0.89 0.83 0.72 0.68 0.70 0.70 0.71 0.75 0.71 0.66 0.61 0.50 0.38 0.31 0.30 0.30 0.29 0.29 0.28 0.26 0.24 0.25 0.27"}, "peaks_in_eV_(and_Mb)": {"r²SCAN, whole hole": "533.8 (0.79), 535.7 (0.91), 537.0 (0.91), 540.5 (0.78)", "r²SCAN, half a hole": "533.7 (0.66), 536.8 (1.06), 541.6 (0.97)", "LAK, whole hole": "533.7 (0.77), 535.7 (0.89), 537.1 (0.89), 540.5 (0.75)"}, "edge_eV": {"r²SCAN, whole hole": 532.28, "r²SCAN, half a hole": 532.37, "LAK, whole hole": 532.2}, "mean_energy_eV": {"r²SCAN, whole hole": 538.73, "r²SCAN, half a hole": 539.2, "LAK, whole hole": 538.67}}, "change_from_the_perfect_film_eV": {"edge": {"r²SCAN, whole hole": -0.67, "r²SCAN, half a hole": -0.71, "LAK, whole hole": -0.64}, "mean energy": {"r²SCAN, whole hole": -0.52, "r²SCAN, half a hole": -0.53, "LAK, whole hole": -0.56}}, "run_times": ["r²SCAN ground state, with core levels and field gradients, in VASP, 2 runs (167 to 168 atoms): 585 to 1,333 s each on 16 vCPUs (AMD EPYC, Intel Xeon).", "r²SCAN single point with a core hole, and its absorption at that density, in VASP, 2 runs (167 to 168 atoms): 2,426 to 2,496 s each on 16 vCPUs (AMD EPYC).", "r²SCAN single point with half a core hole, and its absorption at that density, in VASP, 2 runs (167 to 168 atoms): 1,838 to 1,935 s each on 16 vCPUs (Intel Xeon).", "LAK single point with a core hole, and its absorption at that density, in VASP, 2 runs (167 to 168 atoms): 2,207 to 4,639 s each on 16 vCPUs (AMD EPYC).", "LAK ground state, with core levels and field gradients, in VASP, 2 runs (167 to 168 atoms): 508 to 512 s each on 16 vCPUs (Intel Xeon)."]}